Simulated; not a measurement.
{"formula": "YIrGe2", "space_group": "Immm", "property": "surface energy and work function", "of": {"face": "(0 0 1)", "terminations": ["2 Y, with 2 Ge at 1.24 Å beneath it as cut", "2 Ge, with 2 Ir at 1.10 Å beneath it as cut"]}, "method": {"name": "r²SCAN on a slab", "program": "dft", "known_error": "In our r²SCAN tests, work functions were 0.2 eV too low on average and up to 0.7 (37 faces of 16 crystals), and five elements' mean surface energies within 21% of measurement; compounds' are untested."}, "notes": ["The surface stress is rough: in our test on one face of a metal, it went from 0.8 to 1.9 N/m with the mesh and the thickness.", "The cut breaks 26.5 Y–Ge (3.25 to 3.38 Å), 10.6 Y–Ir (3.17 Å) and 5.3 Ge–Ge (2.47 to 2.49 Å) bonds per nm², for the two new faces together.", "The slab's two sides differ, so its energy and stress are their means, and any pair of numbers is in the order of the terminations.", "The slab is bare and stoichiometric. A learned potential (PET-OMat) chose its cut and starting positions, from which r²SCAN relaxed it, with its middle held. A reconstruction may have been missed, and no other thickness was tried.", "The values leave out spin–orbit coupling."], "values": {"mean_surface_energy_J_per_m2": 1.36, "work_function_eV": [2.4, 4.71], "mean_tensile_surface_stress_averaged_over_directions_N_per_m": 0.0, "outer_atoms_move_out_from_slab_middle_A": [{"Y": -0.44}, {"Ge": {"least": -0.22, "greatest": -0.12}}]}, "structure": {"cell": {"a": 4.267, "b": 8.836, "c": 16.075}, "sites": [["Y", "4g", 0, 0.2396, 0], ["Y", "4i", 0, 0, 0.2058], ["Ir", "8l", 0, 0.2485, 0.3546], ["Ge", "4i", 0, 0, 0.4224], ["Ge", "4j", 0.5, 0, 0.0767], ["Ge", "8l", 0, 0.346, 0.201]], "relaxed_in": "r²SCAN", "starting_structure": "a calculated one from the Materials Project", "slab": {"atoms": 32, "thickness_A": 16.1, "surface_cell": {"a": 4.27, "b": 8.84, "gamma": 90.0}}}, "ground_state": {"method": "r²SCAN", "program": "dft", "energy_above_hull_meV_per_atom": 0, "magnetic_order": "none"}, "notes_on_the_results": {"notes": ["Another cut of this face gives 1.32 J/m²."]}, "run_times": {"this_property": ["The learned potential PET-OMat, first guess at the structure, which DFT may not use (16 atoms): 12 s on 4 vCPUs (AMD EPYC).", "The learned potential PET-OMat, screening and relaxations of candidate slabs, 3 runs (at most 112 atoms): from 42 s (1 face) to 5.3 min (14 faces) on 16 vCPUs (AMD EPYC), summing to 7.3 min.", "r²SCAN relaxation in a fixed cell, 4 runs (cell with vacuum): from 47 s (32 atoms, 45 k-points, 5 steps) to 1.8 min (80 atoms, 15 k-points, 9 steps) on 16 vCPUs (AMD EPYC), summing to 5.4 min.", "r²SCAN single point, 8 runs: from 43 s (16 atoms, 980 k-points) to 2.6 min (64 atoms, 49 k-points, cell with vacuum) on 16 vCPUs (AMD EPYC), summing to 12 min.", "Together these used 6.6 vCPU-hours.", "These runs were for 4 cuts of its faces together."]}}